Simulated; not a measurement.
{"material": "amorphous Si₈₂Ca₁₈ oxide", "family": "silicate glasses and oxynitrides", "design": {"base": "Si", "second": "Ca", "second_percent": 18, "third": null, "third_percent": 0, "fourth": null, "fourth_percent": 0, "nitrogen": 0}, "nominal_atomic_percent": {"Ca": 6.38, "O": 64.54, "Si": 29.08}, "method": "One cell of this glass, which learned potentials quenched from the melt and DFT then relaxed. One cell's values scatter about the glass's. Springs kept the hot anions from pairing. So fast a quench leaves more disorder than a real glass has, and the composition may really crystallise or unmix. VASP then calculated the cells in r²SCAN+rVV10 at one k-point, without spin. A cell counts as relaxed if no force is over 0.15 eV/Å. A learned potential proposes how the ions follow a strain or a field, and directions in which it slides are pinned. That can leave one cell's modulus a fifth too high. The moduli are Voigt's averages, an upper bound. Neighbours are counted within 1.32 times the cation's usual distance to its three nearest anions, and their means are over the cations. The mean bond length averages each kind of bond's median. The formation energy is from the elements' crystals and molecules, whose runs had their own cutoff and k-meshes, with no correction. The electrons' responses are plain r²SCAN's. The spectrum is of independent electrons on a finer mesh, with the empty bands raised by HSE06's shift. Tauc's line is fitted where α is 30,000 to 200,000 per cm, and no gap is given where it ends well below the cells' lowest transitions. The index is at 633 nm, from ε∞ in a finite field, with that spectrum's dispersion.", "check_against_measurements": {"summary": "Against measurements on dense films and bulk glasses of oxides and oxynitrides, this method's mean error, and its root-mean-square error in a change, were: density 1% low and 5% (45 cases); Young's modulus 18% low and 21% (29 cases); index 1% high and 3% (34 cases); dielectric constant κ 3% low and 37% (76 cases); Tauc gap 13% low and 23% (31 cases, and 1 with no value). Over amorphous materials of all sorts, they were 1% high and 2% for 50 bond lengths, and 1% high and 13% for 53 coordination numbers. No formation energy or thermal conductivity was compared.", "properties": {"density": {"bar": "met", "least_change_taken_as_resolved": "12%"}, "Young's modulus": {"bar": "missed, with an error in a change of 21% (23% among films), against a bar of 11% and 64% for predicting no change", "least_change_taken_as_resolved": "26%"}, "refractive index": {"bar": "missed, with an error in a change of 4.1% among films, against a bar of 3.5% and 19% for predicting no change", "least_change_taken_as_resolved": "7%"}, "dielectric constant κ": {"bar": "missed, with an error in a change of 37% (45% among films), against a bar of 15% and 90% for predicting no change", "least_change_taken_as_resolved": "45%"}, "Tauc gap": {"bar": "missed, with an error in a change of 23%, against a bar of 9% and 39% for predicting no change", "least_change_taken_as_resolved": "26%"}, "mean bond length": {"bar": "missed, with an error in a change of 2.7% among films, against a bar of 2% and 22% for predicting no change", "least_change_taken_as_resolved": "4%"}, "mean coordination number": {"bar": "missed, with an error in a change of 13% (15% among films), against a bar of 10% and 69% for predicting no change", "least_change_taken_as_resolved": "17%"}}}, "atoms_in_the_cell": {"Ca": 7, "O": 65, "Si": 29}, "density_g_per_cm3": 2.551, "youngs_modulus_gpa": 75.575, "mean_coordination": 4.389, "mean_bond_length_angstrom": 1.828, "formation_energy_ev_per_atom": -3.05, "static_dielectric_constant": 5.781, "refractive_index": 1.551, "tauc_gap_ev": 7.013, "bulk_modulus_gpa": 45.155, "shear_modulus_gpa": 30.947, "electronic_dielectric_constant": 2.376, "hse06_gap_between_levels_at_gamma_ev": 6.007, "failures": [], "structure_from_the_learned_potential": {"cubic_cell_side_angstrom": 11.177, "positions_angstrom": {"Ca": [[10.755, 2.175, 4.08], [10.344, 3.541, 7.063], [1.961, 1.769, 1.609], [8.563, 0.914, 8.552], [4.41, 10.728, 8.279], [0.64, 9.948, 8.796], [2.326, 5.861, 7.898]], "O": [[7.904, 3.115, 1.882], [8.368, 8.872, 5.785], [5.599, 8.496, 2.065], [6.377, 1.079, 2.324], [8.215, 2.515, 6.929], [3.196, 4.539, 10.015], [3.322, 7.381, 9.762], [0.257, 0.646, 10.712], [8.311, 4.739, 11.06], [10.235, 10.542, 4.874], [3.317, 1.447, 6.931], [7.878, 1.978, 4.279], [10.055, 6.507, 3.79], [3.581, 4.857, 3.242], [8.202, 6.209, 5.546], [4.914, 5.736, 8.638], [3.201, 8.558, 0.958], [9.343, 7.709, 7.916], [1.232, 3.406, 3.102], [9.11, 11.053, 0.273], [0.662, 1.891, 6.074], [7.702, 6.511, 9.545], [10.332, 2.356, 8.949], [8.151, 9.195, 9.867], [4.273, 10.784, 1.633], [0.817, 5.692, 10.281], [10.611, 5.904, 6.457], [11.004, 8.356, 5.866], [6.008, 7.692, 5.745], [5.802, 4.762, 10.91], [5.149, 8.337, 8.146], [9.809, 4.058, 4.898], [11.154, 6.854, 1.397], [5.179, 3.072, 9.06], [4.106, 9.526, 6.163], [3.837, 0.363, 4.613], [3.545, 9.14, 3.538], [6.518, 10.622, 0.268], [1.679, 3.675, 7.65], [8.127, 8.884, 1.369], [1.684, 10.079, 5.125], [7.931, 0.129, 6.115], [9.764, 2.435, 0.391], [0.353, 8.639, 3.329], [9.937, 7.432, 10.422], [6.234, 0.683, 8.829], [2.855, 9.96, 9.732], [7.498, 7.758, 3.605], [1.081, 8.369, 10.722], [1.247, 3.0, 10.677], [5.808, 1.569, 5.942], [7.45, 2.307, 10.441], [9.903, 10.445, 7.548], [11.005, 0.875, 2.125], [1.405, 6.148, 3.418], [5.909, 3.511, 3.482], [0.797, 7.611, 8.117], [7.237, 6.453, 1.329], [2.075, 4.869, 1.177], [5.779, 7.274, 10.666], [3.812, 2.977, 4.905], [1.484, 1.205, 8.574], [3.861, 2.384, 2.266], [3.496, 6.957, 6.454], [5.028, 1.48, 11.109]], "Si": [[4.657, 7.981, 6.559], [6.989, 2.433, 2.989], [7.081, 7.856, 2.078], [7.959, 9.912, 0.157], [3.279, 10.046, 4.838], [8.336, 3.223, 0.326], [9.645, 5.612, 5.074], [8.733, 7.712, 9.401], [4.237, 1.611, 5.584], [5.537, 0.465, 1.098], [4.182, 9.207, 2.052], [1.785, 2.142, 7.184], [7.517, 7.641, 5.196], [2.017, 4.774, 2.815], [4.79, 4.496, 9.696], [1.815, 4.526, 10.842], [7.022, 5.912, 10.971], [0.152, 7.055, 2.981], [4.288, 3.412, 3.387], [0.248, 9.422, 4.743], [4.912, 7.231, 9.345], [2.691, 8.632, 10.605], [5.983, 1.886, 9.839], [7.442, 1.661, 5.836], [10.275, 0.918, 0.723], [0.174, 7.039, 11.0], [0.489, 1.921, 9.668], [10.746, 7.399, 7.143], [9.158, 10.243, 6.127]]}}, "structure_relaxed_by_dft": {"cubic_cell_side_angstrom": 11.16, "positions_angstrom": {"Ca": [[10.732, 2.184, 4.072], [10.307, 3.553, 7.084], [1.981, 1.713, 1.628], [8.557, 0.903, 8.54], [4.395, 10.713, 8.28], [0.622, 9.927, 8.816], [2.3, 5.846, 7.891]], "O": [[7.901, 3.108, 1.867], [8.346, 8.86, 5.776], [5.604, 8.484, 2.057], [6.372, 1.077, 2.328], [8.198, 2.524, 6.941], [3.2, 4.526, 10.0], [3.313, 7.356, 9.751], [0.269, 0.628, 10.705], [8.322, 4.731, 11.018], [10.197, 10.531, 4.848], [3.3, 1.452, 6.911], [7.877, 1.977, 4.279], [10.022, 6.505, 3.799], [3.587, 4.869, 3.225], [8.17, 6.197, 5.563], [4.913, 5.726, 8.613], [3.201, 8.523, 0.967], [9.333, 7.723, 7.889], [1.25, 3.383, 3.088], [9.089, 11.043, 0.263], [0.642, 1.89, 6.068], [7.696, 6.491, 9.502], [10.32, 2.332, 8.944], [8.126, 9.186, 9.843], [4.257, 10.766, 1.635], [0.803, 5.667, 10.256], [10.597, 5.911, 6.449], [11.01, 8.358, 5.849], [5.979, 7.698, 5.734], [5.802, 4.751, 10.887], [5.13, 8.334, 8.134], [9.783, 4.049, 4.908], [11.099, 6.813, 1.394], [5.184, 3.063, 9.024], [4.057, 9.515, 6.168], [3.847, 0.369, 4.594], [3.549, 9.113, 3.542], [6.497, 10.606, 0.273], [1.652, 3.658, 7.68], [8.126, 8.869, 1.363], [1.667, 10.11, 5.069], [7.918, 0.138, 6.121], [9.771, 2.428, 0.391], [0.339, 8.626, 3.304], [9.916, 7.429, 10.391], [6.238, 0.669, 8.806], [2.85, 9.939, 9.732], [7.492, 7.738, 3.602], [1.078, 8.339, 10.722], [1.26, 2.979, 10.67], [5.8, 1.578, 5.938], [7.45, 2.298, 10.419], [9.9, 10.425, 7.533], [10.989, 0.858, 2.137], [1.389, 6.132, 3.421], [5.918, 3.518, 3.478], [0.801, 7.616, 8.117], [7.239, 6.435, 1.318], [2.073, 4.884, 1.173], [5.784, 7.268, 10.637], [3.809, 2.98, 4.879], [1.489, 1.179, 8.563], [3.882, 2.398, 2.239], [3.47, 6.942, 6.461], [5.02, 1.48, 11.079]], "Si": [[4.628, 7.975, 6.552], [6.993, 2.433, 2.986], [7.083, 7.836, 2.075], [7.94, 9.899, 0.154], [3.269, 10.043, 4.823], [8.344, 3.216, 0.315], [9.616, 5.607, 5.083], [8.713, 7.709, 9.37], [4.234, 1.619, 5.571], [5.519, 0.475, 1.102], [4.182, 9.184, 2.054], [1.769, 2.131, 7.18], [7.491, 7.628, 5.193], [2.019, 4.767, 2.806], [4.791, 4.482, 9.669], [1.818, 4.511, 10.826], [7.023, 5.9, 10.94], [0.135, 7.037, 2.973], [4.297, 3.427, 3.371], [0.238, 9.423, 4.713], [4.902, 7.218, 9.325], [2.685, 8.605, 10.6], [5.982, 1.878, 9.81], [7.433, 1.671, 5.839], [10.264, 0.906, 0.727], [0.159, 7.013, 10.982], [0.502, 1.905, 9.661], [10.74, 7.409, 7.129], [9.14, 10.229, 6.116]]}}, "run_times": ["melt and quench on the learned potential PET-MAD-S 1.6 (with VASP's single points, to correct its pressure), 6 runs (99 to 101 atoms): 4,565 to 6,835 s each on 4 vCPUs (AMD EPYC, Intel Xeon).", "r²SCAN+rVV10 relaxation in VASP, 6 runs (99 to 101 atoms): 615 to 2,117 s each on 16 vCPUs (AMD EPYC).", "r²SCAN response to a field in VASP, 4 runs (99 to 101 atoms): 809 to 2,072 s each on 16 vCPUs (AMD EPYC, Intel Xeon).", "r²SCAN+rVV10 force constants in VASP, 4 runs (99 to 101 atoms): 473 to 941 s each on 16 vCPUs (AMD EPYC, Intel Xeon).", "r²SCAN+rVV10 elastic constants in VASP, 6 runs (99 to 101 atoms): 702 to 1,150 s each on 16 vCPUs (AMD EPYC, Intel Xeon).", "HSE06 levels in VASP, 4 runs (99 to 101 atoms): 124 to 231 s each on 16 vCPUs (AMD EPYC).", "r²SCAN optical spectrum in VASP, 4 runs (99 to 101 atoms): 560 to 824 s each on 16 vCPUs (AMD EPYC).", "r²SCAN response to a field in VASP (again, by damped steps, as the Born charges had missed their sum rule) (99 atoms): 1,522 s on 16 vCPUs (AMD EPYC)."]}